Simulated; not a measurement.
{"title": "Dissociative adsorption, on bare TiN(100): H₂O dissociates at a bond to H", "sort": "dissociative adsorption", "process": "Steps of this sort occur in chemical vapour and atomic layer deposition. These molecules and this surface are one of many combinations that were calculated for comparison, and need not be a working process.", "equation": "H₂O → OH* + H*", "notation": "A star marks what is bound to the surface.", "surface": "bare TiN(100)", "molecules": ["H₂O, water"], "series": [{"series": "on several surfaces: H₂O dissociates at a bond to H", "what_changes": "the surface", "here": "bare TiN(100)"}, {"series": "on bare TiN(100): HY dissociates at a bond to H", "what_changes": "the molecule HY", "here": "H₂O"}], "method": {"slab": "The slab was cut from the bulk crystal, with 4 atomic layers. The lowest 2 are held at the bulk's places. The cell has r²SCAN+rVV10's own lattice constants. For this record DFT relaxed all but the 52 held atoms of the slab's 104 (Ti₅₂N₅₂), in a periodic cell of 10.77 by 10.77 Å at 90° (1.16 nm²) that is 22.5 Å high.", "dft": "Plane-wave PAW DFT in our DFT code, with a cutoff of 540 eV (around which the plane waves fade out), a 3×3 mesh of k-points centred on Γ, Gaussian smearing of 0.2 eV and a dipole correction. Each gas is one molecule in a box, at the same cutoff. Structures were converged on r²SCAN+rVV10's own forces, to 0.03 eV/Å unless a doubt says otherwise, by our optimiser, in which a learned potential only chooses the next point. Each energy is then a single point with a search for lower electronic states, magnetic ones included. The values in rev-vdW-DF2 and RPBE are such single points on r²SCAN+rVV10's structures, and not those methods' own minima or saddles. RPBE has no dispersion term, so can put a state that dispersion binds, as it does a large adsorbed molecule, far too high.", "search": "Paths were searched with the potential PET-MAD (PET-MAD-S 1.6, learned from r²SCAN without spin), with D3(BJ) added. From 3 choices of reacting atoms it relaxed 190 poses with the bonds half made, tried to climb from 14 of them to saddles, and drove the bonds from 20 other starts, and found 33 paths, repeats included. The choices were of these sorts: with the molecule's H brought to an N atom bonded to five Ti, and its O to a Ti atom bonded to five N; over one Ti atom; with the molecule's H brought to a Ti atom bonded to five N, and its O to a Ti atom bonded to five N. A second learned potential made 132 further searches for saddles and relaxed 200 poses of the adsorbed gas. 3 of the lowest paths were then tried in DFT. The record gives one that runs downhill from the gas if there is one, and otherwise the lowest, preferring those without side reactions. Each saddle has a negative curvature in DFT, and was followed down on both sides. A lower path, or another reaction altogether, may exist. Any barrier between the gas and the path's start wasn't searched for in DFT.", "zero_point_terms": "They are harmonic, from the vibrations of 13 atoms at and around the reacting bonds, with all the others held. Each is for r²SCAN+rVV10's own states, and needn't suit a method whose value is between others.", "warnings": "The optimiser's points go through the program's interface for dynamics, which can warn of a trajectory's energy whenever the search jumps to an unrelated structure. A real change of electronic state at a given structure shows against its single point, and is then listed as a doubt."}, "known_errors": ["This sort of step missed our check against measurements. Against 10 barriers from the gas to the dissociation of H₂, CH₄ and NH₃ on elemental metals, derived from experiments, r²SCAN+rVV10 was off by 0.34 eV on average (55% of their mean size), and too low in 9. Of 24 differences over 0.3 eV between those cases, r²SCAN+rVV10 had the right sign in 24, and was off by 0.26 eV (35%) on average. Most of the references are for a rigid face, where ours relaxes. That of H₂ on Ru is on the way in from the gas, where ours is a later saddle. No precursor was checked.", "In 97 random steps of this kind, searched with one potential, a second search with twice the tries found a path more than 0.1 eV lower, or one with no barrier, in 16, where barriers averaged 0.9 eV. Three slower ones hadn't ended, and neither search can find a mechanism that wasn't among its routes.", "On our structures, mostly of non-metals, VASP's single points repeated 133 of r²SCAN+rVV10's barriers to 0.008 eV on average (1% of their mean size), and 159 reaction energies to 0.012 eV (1%). A finer k-mesh moved such values by under 0.01 eV on average (under 1%), and by 0.17 eV at most.", "Reactions weren't tested so.", "Energies are electronic ones, extrapolated to no smearing, with no zero-point, thermal or entropy terms and no spin–orbit coupling. They hold for this slab and coverage, and the slab's size wasn't varied for this case."], "doubts": ["Some of these results are doubtful; see the notes after them."], "reacting_bonds": {"site_and_mechanism": "with the molecule's H brought to an N atom bonded to five Ti, and its O to a Ti atom bonded to five N", "bonds_to_break": ["H106–O105"], "pairs_that_the_search_drew_together": ["H106–N100", "O105–Ti90"]}, "outcome": "One saddle was found on the path.", "values": [{"quantity": "barrier", "definition": "The energy of the saddle less that of the path's start.", "eV": {"r²SCAN+rVV10": 0.4, "rev-vdW-DF2": 0.42, "RPBE": 0.47}, "agreement": "The slab's 2 methods with dispersion span 0.02 eV, or 5% of r²SCAN+rVV10's value.", "zero_point_term_to_add_eV": {"r²SCAN+rVV10": -0.13}}, {"quantity": "saddle's energy from the gas", "definition": "The energy of the saddle less that of the reactants apart. It's negative where the saddle lies below the gas's level.", "eV": {"rev-vdW-DF2": -0.19, "RPBE": 0.29}, "zero_point_term_to_add_eV": {"r²SCAN+rVV10": -0.04}}, {"quantity": "reverse barrier", "definition": "The energy of the saddle less that of the path's end.", "eV": {"r²SCAN+rVV10": 0.27, "rev-vdW-DF2": 0.21, "RPBE": 0.24}, "agreement": "The slab's 2 methods with dispersion span 0.06 eV, or 22% of r²SCAN+rVV10's value.", "zero_point_term_to_add_eV": {"r²SCAN+rVV10": -0.08}}, {"quantity": "adsorption energy", "definition": "The energy of the path's start less that of the reactants apart. It's negative where the gas binds, before it reacts. Only places near the reacting sites were searched.", "eV": {"r²SCAN+rVV10": -0.72, "rev-vdW-DF2": -0.61, "RPBE": -0.18}, "agreement": "The slab's 2 methods with dispersion agree on the sign, and span 0.11 eV, or 15% of r²SCAN+rVV10's value. RPBE, without dispersion, has the same sign as r²SCAN+rVV10.", "zero_point_term_to_add_eV": {"r²SCAN+rVV10": 0.09}}, {"quantity": "reaction energy", "definition": "The energy of the path's end less that of the reactants apart. It's negative where the step releases energy. The product is the minimum in which this path ends, and may not be the lowest.", "eV": {"rev-vdW-DF2": -0.4, "RPBE": 0.04}, "zero_point_term_to_add_eV": {"r²SCAN+rVV10": 0.04}}, {"quantity": "reaction energy to the lowest product found", "definition": "The same equation's energy, to the lowest product of a separate search over sites and conformers, which a learned potential proposed and DFT relaxed. No path to that product was calculated. This case's series take this value. Its route or site, before it relaxed: with the molecule's H brought to a Ti atom bonded to five N, and its O to a Ti atom bonded to five N. In it Ti82 is bonded to H106, N104, N103, N95, N94 and N69; Ti86 is bonded to O105, N93, N99, N94, N95 and N73; O105 is bonded to H107 and Ti86; H106 is bonded to Ti82.", "eV": {"r²SCAN+rVV10": -1.14, "rev-vdW-DF2": -0.79, "RPBE": -0.43}, "agreement": "The slab's 2 methods with dispersion agree on the sign, and span 0.35 eV, or 31% of r²SCAN+rVV10's value. RPBE, without dispersion, has the same sign as r²SCAN+rVV10."}], "rate_constants": {"about": "log₁₀ of rates in s⁻¹ over one saddle at one site, by harmonic transition-state theory. Each takes its method's energies, and r²SCAN+rVV10's quantum vibrations of the atoms that the zero-point terms cover, with those under 50 cm⁻¹ raised to that. The spread is that of the methods with dispersion. It isn't the whole error, since tunnelling, other paths, anharmonic motion and the other atoms' entropy are left out. None is given where a barrier is too low for the theory, or from a molecule that the method binds by under 3kT. They haven't been checked against measurements, and aren't rates of growth or etching.", "tables": [{"of": "From the gas over the saddle. It's for a free site and an ideal gas at 1 Torr, and holds while adsorbed molecules mostly desorb again. None is given where they would mostly fill the site.", "rates": [{"celsius": 200, "log10_per_second": {"r²SCAN+rVV10": null, "rev-vdW-DF2": 4.7, "RPBE": -0.3}}, {"celsius": 300, "log10_per_second": {"r²SCAN+rVV10": null, "rev-vdW-DF2": 4.3, "RPBE": 0.2}}, {"celsius": 400, "log10_per_second": {"r²SCAN+rVV10": 4.9, "rev-vdW-DF2": 4.0, "RPBE": 0.5}, "spread_in_decades": 0.9}]}, {"of": "From the path's start over the saddle. The molecule can desorb instead, so this doesn't rank gases by how readily they react.", "rates": [{"celsius": 100, "log10_per_second": {"r²SCAN+rVV10": 8.4, "rev-vdW-DF2": 8.2, "RPBE": null}, "spread_in_decades": 0.2}, {"celsius": 200, "log10_per_second": {"r²SCAN+rVV10": 9.1, "rev-vdW-DF2": 9.0, "RPBE": null}, "spread_in_decades": 0.1}, {"celsius": 300, "log10_per_second": {"r²SCAN+rVV10": 9.6, "rev-vdW-DF2": 9.5, "RPBE": null}, "spread_in_decades": 0.1}, {"celsius": 400, "log10_per_second": {"r²SCAN+rVV10": 10.0, "rev-vdW-DF2": 9.9, "RPBE": null}, "spread_in_decades": 0.1}]}, {"of": "Backwards from the path's end over the saddle.", "rates": [{"celsius": 100, "log10_per_second": {"r²SCAN+rVV10": 9.9, "rev-vdW-DF2": 10.6, "RPBE": 10.2}, "spread_in_decades": 0.7}, {"celsius": 200, "log10_per_second": {"r²SCAN+rVV10": 10.4, "rev-vdW-DF2": 11.0, "RPBE": 10.7}, "spread_in_decades": 0.6}, {"celsius": 300, "log10_per_second": {"r²SCAN+rVV10": 10.8, "rev-vdW-DF2": 11.2, "RPBE": 11.0}, "spread_in_decades": 0.4}, {"celsius": 400, "log10_per_second": {"r²SCAN+rVV10": 11.0, "rev-vdW-DF2": 11.4, "RPBE": 11.2}, "spread_in_decades": 0.4}]}]}, "notes": ["rev-vdW-DF2's values are less sure, since the program warned of the path's end (density in vacuum).", "RPBE's values are less sure, since the program warned of the path's start, the saddle and the path's end (density in vacuum)."], "states": {"about": "All of these are r²SCAN+rVV10's, unless a key names another method. An atom's number is its place in the cell, and a bonded neighbour is any atom within about 1.3 times the sum of the covalent radii, which at a saddle can be a mere contact. Energies count from the surface before the step, with any arriving gas far away. An imaginary wavenumber is from DFT's curvature along a direction that the optimiser's model gave, so its size is a lower limit. Stiff vibrations are the harmonic ones above 1300 cm⁻¹, of the atoms around the reacting bonds alone. Where a molecule has no bound empty level, its LUMO is a state of its box. A d band's centre is taken from 10 eV below the Fermi level to 5 eV above. The dipole is the whole cell's, and is positive where its positive end is on top.", "in_order": [{"state": "the surface before the step", "is": "a minimum", "bonded_neighbours_Å": {"Ti90": "N77 2.00, N99 2.12, N100 2.12, N98 2.12, N103 2.12", "N100": "Ti87 2.12, Ti88 2.12, Ti91 2.12, Ti90 2.12, Ti65 2.16"}, "bader_charges_e": {"Ti90": 1.84, "N100": -1.78}, "work_function_eV": 2.79, "d_band_centres_from_the_fermi_level_eV": {"Ti90": 0.6}, "dipole_e_Å": -0.14}, {"state": "the arriving gas", "is": "a molecule of H₂O", "lengths_Å": {"H106–O105": 0.96}, "stiff_vibrations_per_cm": [1642, 3811, 3913], "bonded_neighbours_Å": {"O105": "H106 0.96, H107 0.96", "H106": "O105 0.96"}, "bader_charges_e": {"O105": -1.13, "H106": 0.57}, "homo_lumo_gap_eV": {"r²SCAN+rVV10": 7.22}}, {"state": "the path's start", "is": "a minimum", "energy_eV": -0.72, "lengths_Å": {"H106–O105": 0.97, "H106–N100": 2.43, "O105–Ti90": 2.29}, "stiff_vibrations_per_cm": [1629, 3677, 3761], "bonded_neighbours_Å": {"Ti90": "N77 2.06, N98 2.11, N103 2.11, N99 2.14, N100 2.14, O105 2.29", "N100": "Ti88 2.12, Ti91 2.13, Ti87 2.13, Ti90 2.14, Ti65 2.17", "O105": "H107 0.97, H106 0.97, Ti90 2.29", "H106": "O105 0.97"}, "bader_charges_e": {"Ti90": 1.89, "N100": -1.79, "O105": -1.19, "H106": 0.59, "sum over the atoms from the gas": -0.01}, "work_function_eV": 2.64, "dipole_e_Å": -0.05}, {"state": "the saddle", "is": "a saddle", "lengths_Å": {"H106–O105": 1.28, "H106–N100": 1.26, "O105–Ti90": 2.11}, "imaginary_wavenumber_per_cm": 1113, "stiff_vibrations_per_cm": [1496, 3811], "bonded_neighbours_Å": {"Ti90": "N98 2.01, N77 2.09, N103 2.13, N99 2.13, N100 2.29, H106 2.09, O105 2.11", "N100": "H106 1.26, Ti88 2.13, Ti91 2.18, Ti87 2.18, Ti65 2.21, Ti90 2.29", "O105": "H107 0.96, Ti90 2.11", "H106": "N100 1.26, Ti90 2.09"}, "bader_charges_e": {"Ti90": 1.94, "N100": -1.79, "O105": -1.22, "H106": 0.53, "sum over the atoms from the gas": -0.14}, "work_function_eV": 2.96, "dipole_e_Å": -0.26}, {"state": "the path's end", "is": "a minimum", "lengths_Å": {"H106–O105": 1.99, "H106–N100": 1.03, "O105–Ti90": 1.92}, "stiff_vibrations_per_cm": [3217, 3841], "bonded_neighbours_Å": {"Ti90": "O105 1.92, N98 1.99, N103 2.13, N99 2.14, N77 2.21, N100 2.33", "N100": "H106 1.03, Ti88 2.16, Ti91 2.22, Ti87 2.22, Ti65 2.27, Ti90 2.33", "O105": "H107 0.96, Ti90 1.92", "H106": "N100 1.03"}, "bader_charges_e": {"Ti90": 2.02, "N100": -1.71, "O105": -1.21, "H106": 0.41, "sum over the atoms from the gas": -0.26}, "work_function_eV": 2.98, "dipole_e_Å": -0.27}]}, "structures": {"about": "Positions in Å of the reacting groups and the atoms that hold them, with the vacuum along +z. The slab is periodic in its plane, so two bonded atoms may be printed a cell apart. The minima and saddles are r²SCAN+rVV10's.", "the path's start": "Ti65 5.39 5.37 10.24; N77 5.80 3.31 10.24; Ti87 3.30 4.98 12.23; Ti88 4.97 7.47 12.24; Ti90 5.82 3.30 12.30; Ti91 7.46 5.81 12.23; N98 6.21 1.23 12.39; N99 3.72 2.90 12.40; N100 5.38 5.40 12.40; N103 7.88 3.73 12.38; O105 5.66 3.43 14.58; H106 5.54 4.39 14.61; H107 4.76 3.08 14.67", "the saddle": "Ti65 5.39 5.38 10.24; N77 5.80 3.31 10.27; Ti87 3.26 4.98 12.22; Ti88 4.96 7.52 12.24; Ti90 5.83 3.20 12.35; Ti91 7.51 5.81 12.23; N98 6.22 1.23 12.40; N99 3.72 2.90 12.37; N100 5.37 5.44 12.45; N103 7.89 3.73 12.36; O105 5.74 3.89 14.34; H106 5.47 4.87 13.56; H107 4.95 3.60 14.81", "the path's end": "Ti65 5.39 5.37 10.22; N77 5.80 3.31 10.29; Ti87 3.22 4.97 12.23; Ti88 4.96 7.56 12.23; Ti90 5.83 3.17 12.50; Ti91 7.55 5.82 12.23; N98 6.22 1.22 12.38; N99 3.72 2.89 12.36; N100 5.37 5.45 12.49; N103 7.88 3.73 12.35; O105 5.80 3.46 14.39; H106 5.41 5.19 13.49; H107 5.10 3.05 14.91"}, "notes_on_the_results": {"doubts": ["The program warned of the electronic state or energy of the path's start (density in vacuum).", "The program warned of the electronic state or energy of the saddle (density in vacuum).", "The program warned of the electronic state or energy of the path's end (density in vacuum)."]}, "run_times": ["search for the step's paths with the learned potential PET-MAD and D3(BJ) (107 atoms): 1,284 s on 16 vCPUs (AMD EPYC).", "first guesses at the step's saddles with the learned potential PET-MAD and D3(BJ) (107 atoms): 221 s on 16 vCPUs (AMD EPYC).", "searches for saddles and their ends with a learned potential, and not DFT, 3 runs (107 atoms): 8 to 45 s each on one shared H100.", "turning groups about their bonds, with no energies: 2 s on 4 vCPUs (AMD EPYC).", "relaxations with a learned potential, and not DFT, 2 runs (107 atoms): 17 to 31 s each on one shared H100.", "checks of the proposed structures with the learned potential PET-MAD and D3(BJ), 2 runs (107 atoms): 16 to 81 s each on 8 vCPUs (AMD EPYC).", "r²SCAN+rVV10 relaxation in our DFT code, with the learned potential PET-MAD choosing the steps, 6 runs (104 to 107 atoms): 135 to 290 s each on 16 vCPUs (AMD EPYC, Intel Xeon).", "r²SCAN+rVV10 single point in our DFT code, with a search for lower electronic states, 9 runs (104 to 107 atoms): 541 to 4,274 s each on 16 vCPUs (AMD EPYC, Intel Xeon).", "r²SCAN+rVV10 relaxation of a molecule in our DFT code, with the learned potential PET-MAD choosing the steps (3 atoms): 12 s on 8 vCPUs (AMD EPYC).", "r²SCAN+rVV10 single point of a molecule in our DFT code, with a search for lower electronic states (3 atoms): 15 s on 8 vCPUs (AMD EPYC).", "r²SCAN+rVV10 search for saddles and their ends in our DFT code, with the learned potential PET-MAD choosing the steps (107 atoms): 2,876 s on 16 vCPUs (Intel Xeon).", "search for the lowest product with the learned potential PET-MAD and D3(BJ) (107 atoms): 200 s on 16 vCPUs (AMD EPYC).", "rev-vdW-DF2 single point in our DFT code, with a search for lower electronic states, 2 runs (104 to 107 atoms): 397 to 661 s each on 16 vCPUs (AMD EPYC, AMD EPYC 9755).", "RPBE single point in our DFT code, with a search for lower electronic states, 2 runs (104 to 107 atoms): 427 to 588 s each on 16 vCPUs (AMD EPYC, Intel Xeon).", "rev-vdW-DF2 single point of a molecule in our DFT code, with a search for lower electronic states (3 atoms): 11 s on 8 vCPUs (AMD EPYC).", "RPBE single point of a molecule in our DFT code, with a search for lower electronic states (3 atoms): 6 s on 8 vCPUs (AMD EPYC).", "rev-vdW-DF2 single points on 3 structures in our DFT code, with a search for lower electronic states (107 atoms): 1,650 s on 16 vCPUs (Intel Xeon 6975P-C).", "RPBE single points on 3 structures in our DFT code, with a search for lower electronic states (107 atoms): 1,080 s on 16 vCPUs (AMD EPYC).", "r²SCAN+rVV10 force constants by finite differences in our DFT code, 4 runs (104 to 107 atoms): 1,888 to 10,056 s each on 16 vCPUs (AMD EPYC, Intel Xeon).", "r²SCAN+rVV10 force constants by finite differences in our DFT code (3 atoms): 35 s on 8 vCPUs (AMD EPYC)."]}